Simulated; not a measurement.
{"material": "amorphous SiO₂/largely crystalline HfO₂ with an oxide layer of 50% Ce and 50% Mg", "family": "dipole layers between amorphous silica and largely crystalline hafnia", "design": {"dopant": "Ce", "codopant": "Mg", "share": 50}, "added_cations_1e14_per_cm2": {"Ce": 3.63, "Mg": 3.63}, "method": "Learned potentials made this structure. NEP89 quenched the two films, and PET-MAD relaxed them, and then, with every mass set to 25 u, melted the middle of the stack at 5000 K, held it at 3200 K for 4.5 ps, cooled it to 1400 K in 9 ps and then to 100 K, and relaxed it. r²SCAN at 500 eV (PAW, Γ point, dipole correction) then relaxed it for up to 12 steps, towards 0.12 eV/Å. Atoms tagged 0 stayed where the potentials put them, and those tagged 2 moved as one body. The undoped stacks' and crystalline oxides' values were calculated beforehand in the DFT code, with the same PAW files. A threshold shift is the vacuum step of a blank, which is the same stack with a layer of HfO₂, less this stack's.", "check_against_measurements": "This method missed its check: for six elements, differences between mean shifts were 0.32 V off, where 0.25 was allowed and predicting no change gives 0.44. That supports a large change's direction, and not its size. The other quantities are unchecked. No measured shift was compared for Ce.", "limits": "There is no silicon channel, gate metal or fixed charge, and the layer was put at the interface by hand. The potentials have no explicit long-range electrostatics. PET-MAD's energies favour large dipoles more than r²SCAN's do, so it probably exaggerates differences between layers. The slab's free faces can set its gap. The melt's height is fixed by an assumed volume for each oxide, which the added thickness mostly repeats.", "note": "This is one small glass. Its step scatters from glass to glass by 0.6 to 1.2 V, depending on the layer, so only the mean of many is a prediction. A state's shares are as the DFT code divides it among the atoms, and another division would give other shares.", "zero_of_the_shifts": "The blank only adds HfO₂ to HfO₂, which should shift nothing, yet its vacuum step lies 0.26 ± 0.05 V from that of the stack with no layer, for an unknown cause. So the zero of these shifts is unsure by about that much, and those from the blank were mostly more negative than the measured ones.", "threshold_shift_of_all_cells_V": {"mean": -0.422, "standard_error": 0.064, "cells": 125, "mean_from_the_stack_with_no_layer": -0.147}, "r2SCAN": {"vacuum_step_hafnia_less_silica_eV": -1.601, "slab_gap_eV": 0.985, "highest_filled_state_shares": {"O": 0.94, "Si": 0.04, "Hf": 0.0, "Ce": 0.0, "Mg": 0.02}, "lowest_empty_state_shares": {"O": 0.03, "Si": 0.0, "Hf": 0.0, "Ce": 0.97, "Mg": 0.0}, "threshold_shift_V": 0.584, "largest_force_left_eV_per_angstrom": 0.067, "dopants": {"Ce": {"effective_coordination_number": 5.29, "oxygen_bond_angstrom": 2.28, "share_of_its_oxygens_on_Si": 0.43, "share_of_its_oxygens_on_Hf": 0.62}, "Mg": {"effective_coordination_number": 4.05, "oxygen_bond_angstrom": 2.023, "share_of_its_oxygens_on_Si": 0.71, "share_of_its_oxygens_on_Hf": 0.36}}, "Si_O_Si_bridges": 41, "oxygens_on_one_Si": 14, "O_O_bonds": 0}, "structure_from_the_learned_potentials": {"cell_angstrom": [10.5, 10.5, 29.0], "elements": "O Si O O O Si Si Si Si O O Si O O O O Si O O O O O O Si O Si O O O O O Si O O O O Si O O Si O O Si O Si Si O O O Si Si Si Si O Si Si O Si O O O Si Si O O O O O O O O O O Hf O O O Hf Hf Hf O O O Hf O O O O Hf Hf Hf Hf O Hf Hf O O O O O Hf Hf O O O Hf Hf Hf O O O O O O O Hf O O O O O O O Hf O O Hf Hf Hf O O Hf O O O O Hf O O O O O O Hf Ce Mg Mg O O O O O O Mg O O Ce O O Ce O Ce O Mg", "tags": "10011101111111000001100011010111011110101011100001010001110100000111000122221112212121111111212211222121222122221112111221121212211122112211221211111111111111111111", "positions_angstrom": [[3.676, 10.298, 14.018], [4.524, 10.298, 5.893], [1.972, 4.996, 6.439], [3.128, 10.382, 9.865], [4.191, 4.338, 10.791], [6.424, 4.11, 14.958], [3.104, 3.962, 7.009], [8.65, 7.558, 11.732], [6.166, 9.231, 11.064], [1.038, 8.729, 10.109], [8.059, 6.355, 12.727], [2.052, 9.702, 10.905], [1.445, 7.168, 15.814], [7.542, 2.427, 10.021], [4.598, 0.019, 7.531], [3.506, 0.895, 5.23], [0.924, 6.164, 6.904], [7.426, 4.479, 6.286], [9.435, 8.549, 8.603], [3.084, 5.301, 13.061], [9.458, 1.411, 19.603], [1.912, 10.171, 6.835], [0.801, 6.593, 8.473], [9.848, 1.529, 6.237], [9.33, 8.589, 12.775], [4.188, 4.255, 12.394], [3.828, 8.836, 5.669], [8.798, 1.252, 12.233], [4.62, 3.964, 6.342], [0.934, 3.894, 12.817], [2.034, 2.87, 10.148], [0.026, 7.666, 9.436], [3.237, 8.404, 8.187], [4.894, 3.622, 15.021], [5.544, 5.103, 12.746], [3.655, 7.809, 14.277], [3.951, 8.94, 13.144], [7.57, 10.186, 7.486], [10.455, 9.945, 17.604], [2.565, 8.672, 6.713], [8.846, 0.19, 9.859], [9.697, 3.078, 6.644], [1.59, 5.371, 12.345], [7.417, 8.226, 10.942], [7.124, 5.054, 12.431], [2.15, 1.126, 6.113], [9.974, 0.565, 7.55], [9.91, 5.659, 6.52], [6.497, 2.114, 6.873], [2.78, 4.239, 9.968], [7.138, 0.727, 6.303], [7.96, 1.095, 10.862], [8.919, 4.444, 6.992], [8.658, 4.427, 8.61], [4.135, 9.626, 8.816], [7.374, 3.952, 9.494], [5.348, 9.028, 9.681], [0.606, 3.647, 14.451], [6.092, 4.233, 8.488], [1.27, 0.331, 11.773], [2.488, 2.455, 7.009], [8.942, 10.105, 8.368], [6.124, 3.7, 6.945], [1.508, 7.546, 6.23], [8.492, 1.073, 5.458], [7.343, 4.784, 10.872], [6.584, 0.286, 11.156], [9.666, 6.946, 10.62], [3.309, 4.565, 8.474], [6.03, 0.002, 5.357], [0.724, 1.404, 5.38], [1.84, 5.4, 10.752], [3.622, 2.741, 21.952], [5.372, 3.858, 22.234], [0.125, 5.268, 21.752], [5.365, 5.229, 23.702], [8.824, 6.681, 19.923], [3.52, 8.25, 19.496], [8.96, 4.67, 16.755], [7.125, 1.275, 23.343], [7.123, 0.018, 21.761], [1.518, 1.386, 18.977], [1.871, 10.479, 23.715], [3.202, 0.944, 17.9], [7.12, 7.992, 21.944], [2.042, 0.805, 16.237], [5.395, 8.848, 12.428], [1.827, 9.177, 20.142], [6.529, 7.17, 16.649], [10.42, 0.826, 16.162], [0.074, 2.904, 19.066], [0.058, 5.877, 19.807], [3.61, 5.269, 21.752], [7.079, 9.754, 19.48], [8.876, 3.857, 22.236], [8.869, 5.232, 23.703], [3.395, 9.465, 17.884], [1.703, 4.069, 20.05], [8.878, 10.479, 23.713], [5.373, 10.48, 23.716], [5.37, 9.11, 22.244], [3.527, 5.035, 19.561], [3.619, 0.017, 21.759], [4.46, 6.952, 16.847], [0.125, 2.742, 21.954], [3.616, 6.52, 23.337], [1.873, 3.859, 22.24], [0.123, 10.32, 19.54], [0.124, 0.02, 21.756], [0.118, 7.994, 21.947], [5.376, 2.422, 23.763], [1.865, 7.672, 23.767], [9.271, 4.088, 20.114], [2.181, 6.618, 19.389], [2.87, 8.761, 11.944], [3.624, 1.272, 23.343], [3.928, 4.281, 17.758], [9.953, 2.649, 17.13], [5.494, 4.219, 20.048], [1.875, 2.422, 23.77], [5.37, 7.67, 23.765], [6.964, 0.597, 18.058], [6.252, 5.684, 15.288], [7.117, 6.522, 23.332], [1.941, 3.999, 15.3], [7.115, 5.268, 21.748], [6.641, 0.324, 15.974], [8.87, 9.11, 22.24], [0.124, 1.271, 23.343], [0.451, 9.605, 14.753], [6.426, 8.895, 15.777], [6.908, 6.083, 19.746], [7.126, 2.743, 21.949], [8.866, 7.672, 23.764], [7.445, 3.892, 13.593], [7.179, 5.176, 18.002], [1.868, 9.11, 22.24], [3.618, 7.993, 21.953], [9.946, 4.703, 14.974], [10.453, 4.985, 18.039], [1.869, 5.23, 23.714], [8.874, 2.422, 23.77], [8.91, 9.305, 20.122], [0.118, 6.524, 23.337], [3.502, 5.498, 15.673], [8.169, 1.944, 13.957], [4.4, 1.723, 14.395], [4.469, 1.849, 19.173], [8.615, 6.647, 16.233], [4.802, 1.334, 16.584], [7.379, 3.37, 16.079], [6.913, 7.932, 18.541], [3.735, 2.745, 12.794], [1.975, 2.172, 11.886], [4.844, 6.655, 19.68], [8.567, 0.579, 15.439], [10.111, 7.317, 14.668], [5.243, 9.26, 20.142], [0.726, 6.515, 13.039], [2.466, 9.078, 15.673], [0.026, 2.126, 14.419], [5.804, 2.92, 18.164], [6.317, 1.3, 14.308], [10.206, 10.385, 12.918]]}, "structure_after_r2SCAN": {"cell_angstrom": [10.5, 10.5, 29.0], "elements": "O Si O O O Si Si Si Si O O Si O O O O Si O O O O O O Si O Si O O O O O Si O O O O Si O O Si O O Si O Si Si O O O Si Si Si Si O Si Si O Si O O O Si Si O O O O O O O O O O Hf O O O Hf Hf Hf O O O Hf O O O O Hf Hf Hf Hf O Hf Hf O O O O O Hf Hf O O O Hf Hf Hf O O O O O O O Hf O O O O O O O Hf O O Hf Hf Hf O O Hf O O O O Hf O O O O O O Hf Ce Mg Mg O O O O O O Mg O O Ce O O Ce O Ce O Mg", "tags": "10011101111111000001100011010111011110101011100001010001110100000111000122221112212121111111212211222121222122221112111221121212211122112211221211111111111111111111", "positions_angstrom": [[3.792, 10.35, 13.965], [4.524, 10.298, 5.893], [1.972, 4.996, 6.439], [3.151, 10.402, 9.864], [4.238, 4.382, 10.778], [6.542, 4.216, 14.928], [3.104, 3.962, 7.009], [8.703, 7.614, 11.716], [6.216, 9.257, 11.024], [1.059, 8.759, 10.101], [8.101, 6.425, 12.71], [2.076, 9.726, 10.899], [1.578, 7.278, 15.764], [7.54, 2.471, 10.063], [4.598, 0.019, 7.531], [3.506, 0.895, 5.23], [0.924, 6.164, 6.904], [7.426, 4.479, 6.286], [9.435, 8.549, 8.603], [3.16, 5.38, 13.031], [9.614, 1.574, 19.559], [1.912, 10.171, 6.835], [0.801, 6.593, 8.473], [9.848, 1.529, 6.237], [9.391, 8.638, 12.767], [4.252, 4.316, 12.375], [3.828, 8.836, 5.669], [8.85, 1.288, 12.213], [4.62, 3.964, 6.342], [1.006, 4.004, 12.8], [2.064, 2.913, 10.189], [0.05, 7.688, 9.426], [3.237, 8.404, 8.187], [5.008, 3.743, 15.03], [5.601, 5.166, 12.742], [3.764, 7.857, 14.256], [4.029, 8.971, 13.099], [7.57, 10.186, 7.486], [10.575, 10.07, 17.557], [2.565, 8.672, 6.713], [8.853, 0.215, 9.851], [9.697, 3.078, 6.644], [1.668, 5.462, 12.315], [7.494, 8.286, 10.901], [7.176, 5.127, 12.393], [2.15, 1.126, 6.113], [9.974, 0.565, 7.55], [9.91, 5.659, 6.52], [6.497, 2.114, 6.873], [2.814, 4.271, 9.972], [7.138, 0.727, 6.303], [7.983, 1.127, 10.857], [8.919, 4.444, 6.992], [8.658, 4.427, 8.61], [4.135, 9.626, 8.816], [7.373, 3.975, 9.489], [5.372, 9.044, 9.663], [0.702, 3.774, 14.428], [6.092, 4.233, 8.488], [1.317, 0.36, 11.775], [2.488, 2.455, 7.009], [8.942, 10.105, 8.368], [6.124, 3.7, 6.945], [1.508, 7.546, 6.23], [8.492, 1.073, 5.458], [7.355, 4.865, 10.836], [6.611, 0.314, 11.162], [9.724, 6.97, 10.636], [3.309, 4.565, 8.474], [6.03, 0.002, 5.357], [0.724, 1.404, 5.38], [1.907, 5.472, 10.728], [3.779, 2.915, 21.882], [5.53, 4.032, 22.163], [0.283, 5.442, 21.681], [5.523, 5.403, 23.632], [8.987, 6.846, 19.842], [3.68, 8.408, 19.458], [9.081, 4.793, 16.736], [7.282, 1.449, 23.273], [7.28, 0.192, 21.691], [1.656, 1.544, 18.888], [2.028, 10.652, 23.645], [3.329, 1.053, 17.834], [7.277, 8.166, 21.874], [2.164, 0.91, 16.17], [5.459, 8.826, 12.382], [1.981, 9.345, 20.069], [6.668, 7.296, 16.597], [10.534, 0.969, 16.143], [0.223, 3.065, 19.018], [0.218, 6.042, 19.735], [3.768, 5.443, 21.682], [7.232, 9.906, 19.405], [9.033, 4.03, 22.166], [9.026, 5.405, 23.633], [3.526, 9.581, 17.807], [1.862, 4.233, 19.984], [9.035, 10.653, 23.643], [5.53, 10.653, 23.646], [5.527, 9.283, 22.173], [3.681, 5.201, 19.51], [3.776, 0.191, 21.689], [4.602, 7.077, 16.782], [0.282, 2.916, 21.884], [3.773, 6.694, 23.267], [2.03, 4.033, 22.17], [0.269, 10.481, 19.49], [0.281, 0.193, 21.685], [0.276, 8.167, 21.877], [5.533, 2.596, 23.692], [2.022, 7.846, 23.696], [9.419, 4.257, 20.046], [2.344, 6.774, 19.323], [2.905, 8.792, 11.942], [3.781, 1.446, 23.273], [4.07, 4.459, 17.684], [10.049, 2.786, 17.089], [5.646, 4.37, 19.964], [2.032, 2.595, 23.7], [5.528, 7.843, 23.695], [7.078, 0.759, 17.993], [6.416, 5.797, 15.238], [7.275, 6.696, 23.262], [2.031, 4.126, 15.286], [7.272, 5.442, 21.677], [6.779, 0.438, 15.928], [9.028, 9.284, 22.169], [0.282, 1.444, 23.273], [0.55, 9.69, 14.733], [6.587, 9.011, 15.711], [7.072, 6.246, 19.686], [7.284, 2.916, 21.879], [9.023, 7.845, 23.694], [7.534, 3.974, 13.551], [7.317, 5.325, 17.94], [2.026, 9.284, 22.17], [3.775, 8.166, 21.883], [10.036, 4.825, 14.938], [10.603, 5.126, 17.971], [2.026, 5.404, 23.643], [9.031, 2.596, 23.7], [9.06, 9.472, 20.055], [0.276, 6.697, 23.266], [3.627, 5.637, 15.592], [8.284, 2.052, 13.911], [4.508, 1.806, 14.385], [4.569, 2.022, 19.088], [8.756, 6.786, 16.188], [4.905, 1.431, 16.519], [7.496, 3.478, 16.05], [7.062, 8.079, 18.477], [3.803, 2.817, 12.812], [2.039, 2.192, 11.908], [5.0, 6.814, 19.616], [8.701, 0.684, 15.388], [10.22, 7.433, 14.643], [5.397, 9.434, 20.066], [0.823, 6.618, 13.009], [2.577, 9.196, 15.623], [0.137, 2.247, 14.393], [5.891, 3.098, 18.058], [6.433, 1.425, 14.282], [10.243, 10.435, 12.889]]}, "run_times": ["melt and quench of 2 cells with the learned potential PET-MAD, 64 runs (164 atoms): 2,116 to 5,305 s each on 4 vCPUs (AMD EPYC, Intel Xeon).", "r²SCAN relaxation, 128 runs (164 atoms): 418 to 20,547 s each on 16 vCPUs (AMD EPYC, Intel Xeon).", "HSE06 single point, 4 runs (164 atoms): 503 to 865 s each on 16 vCPUs (AMD EPYC, Intel Xeon)."]}